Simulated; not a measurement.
{"formula": "GeAsSe", "space_group": "Pnna", "property": "a dopant's or impurity's charge states, levels and formation energy", "of": {"defect": "interstitial Cr"}, "series": ["Guests between the atoms in GeAsSe (Pnna)", "Cr between the atoms in different crystals"], "results": {"r²SCAN+rVV10": {"method": {"name": "r²SCAN+rVV10 supercell at one k-point, searched from several starting structures in PBEsol, corrected for its size, and set against HSE06's band edges", "program": "VASP 6.6.1 for the supercells and the alignment of the band edges, and our DFT code for the host's permittivities, gap in HSE06 and competing phases, with our own scripts for the search, the relaxations and the size correction", "known_error": "As it's run here, against 10 measured levels of interstitials (all in Si or Ge), this method was 0.08 eV off on average, or 7% of the gap (18% at worst), where guessing mid-gap is 27% off. Any that it didn't find in the gap (2) count as at its edge. That passed our mark. The tests of the method as it's run here weren't blind: the calculation, and our rules for which values count, were refined after results on those cases had been seen, though nothing was fitted to them. Formation energies were checked only for 8 interstitial 3d metals in Si, and were 0.43 eV (16%) from measured ones on average, and mostly too low.", "formation_energies": "They are VASP's, and aren't shifted to our DFT code's, since no repeat in that code gave one. Only one of the host's elements is set by our DFT code's formation energy of the host. VASP's PAW files here are lighter, and on 247 binary compounds such files' formation energies differed from our DFT code's by 2% on average, but by up to 0.6 eV an ion in oxides."}, "values": {"stable_charges": null, "transition_levels": null, "formation_energy_with_fermi_level_at_valence_band_top_eV": null, "formation_energy_with_fermi_level_in_mid_gap_eV": null}}, "HSE06": {"method": {"name": "HSE06 supercell at one k-point, with the atoms relaxed from where r²SCAN+rVV10 left them after a search in PBEsol, and also from where the other hybrid did, and corrected for its size", "program": "Our DFT code, after the semilocal runs in VASP 6.6.1, with our own scripts for the search, the relaxations and the size correction", "known_error": "As it's run here, against 9 measured levels of interstitials (all in Si or Ge), this method was 0.13 eV off on average, or 12% of the gap (28% at worst), where guessing mid-gap is 26% off. Any that it didn't find in the gap (2) count as at its edge. That missed our pass mark, since it lacked over a fifth of the levels. It gave no value for 1 more. The tests of the method as it's run here weren't blind: the calculation, and our rules for which values count, were refined after results on those cases had been seen, though nothing was fitted to them."}, "values": {"stable_charges": null, "transition_levels": null}}, "DD-RSH-CAM": {"method": {"name": "DD-RSH-CAM supercell at one k-point, with the atoms relaxed from where r²SCAN+rVV10 left them after a search in PBEsol, and also from where the other hybrid did, and corrected for its size", "program": "Our DFT code, after the semilocal runs in VASP 6.6.1, with our own scripts for the search, the relaxations and the size correction", "known_error": "As it's run here, against 9 measured levels of interstitials (all in Si or Ge), this method was 0.23 eV off on average, or 20% of the gap (54% at worst), and mostly too high, where guessing mid-gap is 26% off. Any that it didn't find in the gap (2) count as at its edge. That missed our pass mark, since it lacked over a fifth of the levels. It gave no value for 1 more. The tests of the method as it's run here weren't blind: the calculation, and our rules for which values count, were refined after results on those cases had been seen, though nothing was fitted to them."}, "values": {"stable_charges": null, "transition_levels": null}}}, "explaining_quantities": {"about": "These are for the first supercell, and the charges that came out stable, except those whose energy is only an estimate. Each functional relaxes from the last one's structure, and stops once it's predicted to gain under 8 meV more (16 in r²SCAN, after its first step), so distances may be a few hundredths of an Å off its own minimum, or still the last one's. One k-point can split bonds that should be equal, by as much as 6% for a soft centre in a narrow gap, and so a splitting of that size doesn't show a real distortion. A guest's move off its site may be false too. Orbitals are Kohn–Sham ones at the supercell's one k-point, which misses the band edges, and count from that functional's own valence-band top with no correction for the cell's charge, so they aren't transition levels. The nearest atoms needn't all be bonded.", "host_band_edges_on_r²SCAN+rVV10's_structure_with_the_mean_potentials_aligned": {"r²SCAN+rVV10": {"valence_band_top_eV": 0.0}, "HSE06": {"valence_band_top_eV": -0.23, "conduction_band_bottom_eV": 2.04}}, "r²SCAN+rVV10": {"moments_and_shares": "within VASP's atomic spheres", "by_charge": {"+2": {"is_settled": false, "nearest_atoms_Å": {"Se": [2.58, 2.59, 2.59, 2.69], "As": [2.88], "Ge": [2.91, 2.92]}, "largest_move_of_a_host_atom_Å": 0.36, "the_cell's_moment_μB": 4, "moment_on_the_guest_μB": 3.39, "highest_filled_orbital": {"percent_on_the_guest": 51}, "lowest_empty_orbital": {"eV": 0.88, "percent_on_the_guest": 61}}, "+1": {"is_settled": false, "nearest_atoms_Å": {"Se": [2.54, 2.66, 2.66, 2.71], "Ge": [2.89, 3.03]}, "largest_move_of_a_host_atom_Å": 0.4, "the_cell's_moment_μB": 5, "moment_on_the_guest_μB": 3.73, "highest_filled_orbital": {"eV": 0.99, "percent_on_the_guest": 67}, "lowest_empty_orbital": {"eV": 1.88}}, "0": {"is_settled": false, "nearest_atoms_Å": {"Se": [2.53, 2.62, 2.66, 3.04], "Ge": [2.54, 3.08], "As": [2.86]}, "largest_move_of_a_host_atom_Å": 0.36, "the_cell's_moment_μB": 4, "moment_on_the_guest_μB": 3.6, "highest_filled_orbital": {"eV": 1.28, "percent_on_the_guest": 4}, "lowest_empty_orbital": {"eV": 1.78}}, "-1": {"is_settled": false, "nearest_atoms_Å": {"Se": [2.53, 2.62, 2.63, 2.74], "Ge": [2.79, 2.8]}, "largest_move_of_a_host_atom_Å": 0.96, "the_cell's_moment_μB": 5, "moment_on_the_guest_μB": 3.6, "highest_filled_orbital": {"eV": 1.2, "percent_on_the_guest": 53}, "lowest_empty_orbital": {"eV": 1.71, "percent_on_the_guest": 4}}, "-2": {"is_settled": false, "nearest_atoms_Å": {"Se": [2.47, 2.59, 2.62, 2.7], "Ge": [2.52], "As": [2.92]}, "largest_move_of_a_host_atom_Å": 0.9, "the_cell's_moment_μB": 4, "moment_on_the_guest_μB": 3.32, "highest_filled_orbital": {"eV": 1.26, "percent_on_the_guest": 42}, "lowest_empty_orbital": {"eV": 1.7, "percent_on_the_guest": 6}}, "-3": {"is_settled": false, "nearest_atoms_Å": {"Se": [2.42, 2.61, 2.62, 2.67], "Ge": [2.54, 2.97], "As": [2.95]}, "largest_move_of_a_host_atom_Å": 1.04, "the_cell's_moment_μB": 3, "moment_on_the_guest_μB": 3.22, "highest_filled_orbital": {"eV": 1.22, "percent_on_the_guest": 6}, "lowest_empty_orbital": {"eV": 1.7, "percent_on_the_guest": 16}}}}, "HSE06": {"moments_and_shares": "Hirshfeld's and Voronoi's, in our DFT code", "by_charge": {"+2": {"is_settled": false, "nearest_atoms_Å": {"Se": [2.57, 2.58, 2.6, 2.71], "As": [2.9], "Ge": [2.94, 2.95]}, "largest_move_of_a_host_atom_Å": 0.39, "the_cell's_moment_μB": 4, "moment_on_the_guest_μB": 3.75, "highest_filled_orbital": {"eV": -0.02}, "lowest_empty_orbital": {"eV": 1.65, "percent_on_the_guest": 49}}, "+1": {"is_settled": false, "nearest_atoms_Å": {"Se": [2.54, 2.57, 2.65, 2.81]}, "largest_move_of_a_host_atom_Å": 0.37, "the_cell's_moment_μB": 5, "moment_on_the_guest_μB": 4.33, "highest_filled_orbital": {"eV": 0.74, "percent_on_the_guest": 57}, "lowest_empty_orbital": {"eV": 2.4}}, "0": {"is_settled": false, "nearest_atoms_Å": {"Se": [2.54, 2.54, 2.65, 2.84], "Ge": [3.13]}, "largest_move_of_a_host_atom_Å": 0.28, "the_cell's_moment_μB": 4, "moment_on_the_guest_μB": 4.28, "highest_filled_orbital": {"eV": 1.62}, "lowest_empty_orbital": {"percent_on_the_guest": 3}}, "-2": {"is_settled": false, "nearest_atoms_Å": {"Se": [2.49, 2.59, 2.61, 2.72], "Ge": [2.52], "As": [2.96]}, "largest_move_of_a_host_atom_Å": 0.9, "the_cell's_moment_μB": 4, "moment_on_the_guest_μB": 3.72, "highest_filled_orbital": {"eV": 1.19, "percent_on_the_guest": 16}, "lowest_empty_orbital": {"eV": 2.23, "percent_on_the_guest": 3}}}}, "DD-RSH-CAM": {"moments_and_shares": "Hirshfeld's and Voronoi's, in our DFT code", "by_charge": {"+2": {"is_settled": false, "nearest_atoms_Å": {"Se": [2.61, 2.61, 2.61, 2.75], "As": [2.95], "Ge": [2.97, 3.0]}, "largest_move_of_a_host_atom_Å": 0.43, "the_cell's_moment_μB": 4, "moment_on_the_guest_μB": 3.8, "highest_filled_orbital": {"eV": -0.14}, "lowest_empty_orbital": {"eV": 2.24, "percent_on_the_guest": 34}}, "+1": {"is_settled": false, "nearest_atoms_Å": {"Se": [2.56, 2.61, 2.67, 2.8]}, "largest_move_of_a_host_atom_Å": 0.37, "the_cell's_moment_μB": 5, "moment_on_the_guest_μB": 4.45, "highest_filled_orbital": {"eV": 0.43, "percent_on_the_guest": 53}, "lowest_empty_orbital": {"eV": 2.56, "percent_on_the_guest": 1}}, "0": {"is_settled": false, "nearest_atoms_Å": {"Se": [2.58, 2.6, 2.67, 2.86], "Ge": [3.17]}, "largest_move_of_a_host_atom_Å": 0.27, "the_cell's_moment_μB": 4, "moment_on_the_guest_μB": 4.43, "highest_filled_orbital": {"eV": 1.65, "percent_on_the_guest": 1}, "lowest_empty_orbital": {"eV": 2.37, "percent_on_the_guest": 3}}, "-2": {"is_settled": false, "nearest_atoms_Å": {"Se": [2.51, 2.62, 2.62, 2.73], "Ge": [2.59], "As": [2.99]}, "largest_move_of_a_host_atom_Å": 0.89, "the_cell's_moment_μB": 4, "moment_on_the_guest_μB": 3.78, "highest_filled_orbital": {"eV": 1.11, "percent_on_the_guest": 7}, "lowest_empty_orbital": {"eV": 2.4}}}}}, "structure": {"host": {"relaxed_in": "r²SCAN+rVV10", "relaxed_by": "our DFT code", "cell": {"a": 5.086, "b": 10.189, "c": 11.909}, "sites": [["Ge", "4c", 0.25, 0, 0.2344], ["Ge", "4d", 0.7054, 0.25, 0.25], ["As", "8e", 0.0785, 0.5855, 0.8689], ["Se", "8e", 0.0714, 0.6565, 0.3899]], "starting_structure": "a measured one from the Crystallography Open Database"}, "defect_in_r²SCAN+rVV10": {"supercell_vectors_Å": [[10.172, 0.0, 0.0], [0.0, 10.189, 0.0], [0.0, 0.0, 11.909]], "the_16_nearest_atoms_from_the_guest_by_charge_Å": {"+2, not settled": [["Se", -2.51, 0.33, 0.47], ["Se", 2.57, 0.05, 0.31], ["Se", -0.29, 0.52, -2.52], ["Se", 0.49, -2.64, 0.28], ["As", -0.06, 2.78, 0.75], ["Ge", -1.19, 1.27, 2.33], ["Ge", 1.62, -1.4, 1.99], ["As", -0.08, -0.51, 3.63], ["Se", -1.87, -2.83, -2.35], ["Ge", -3.47, -1.39, 1.86], ["Ge", -1.02, -1.29, -3.91], ["Ge", -0.82, -3.87, 1.96], ["Ge", 1.4, 1.36, -4.05], ["Ge", 3.9, 1.23, 1.99], ["As", -1.87, -2.27, 3.5], ["As", 2.39, 3.0, -2.52]], "+1, not settled": [["Se", -0.26, 0.81, -2.39], ["Se", -2.51, 0.64, 0.6], ["Se", 2.58, 0.45, 0.49], ["Se", 0.73, -2.57, 0.48], ["Ge", 1.67, -1.06, 2.11], ["Ge", -1.11, 1.58, 2.34], ["As", -0.01, 3.15, 0.8], ["As", -0.04, -0.17, 3.71], ["Se", -1.82, -2.52, -2.19], ["Ge", -0.97, -1.0, -3.78], ["Ge", -3.45, -1.03, 2.03], ["Ge", -0.72, -3.56, 2.16], ["Ge", 1.44, 1.64, -3.89], ["As", -1.81, -1.93, 3.64], ["Se", 3.23, -2.55, -2.11], ["As", 2.44, 3.28, -2.36]], "0, not settled": [["Se", -0.22, 0.27, -2.51], ["Ge", -0.92, 1.01, 2.14], ["Se", 2.58, -0.09, 0.44], ["Se", -2.62, 0.18, 0.43], ["As", -0.04, 2.83, 0.45], ["Se", 0.64, -2.94, 0.38], ["Ge", 1.62, -1.58, 2.09], ["As", -0.07, -0.79, 3.77], ["Ge", -3.42, -1.5, 1.89], ["Se", -1.77, -3.03, -2.35], ["Ge", -0.92, -1.5, -3.96], ["Ge", 1.48, 1.15, -3.99], ["As", 2.51, 2.75, -2.44], ["Ge", 1.64, 3.63, 2.05], ["Ge", -0.75, -4.04, 1.98], ["As", -2.62, 2.78, -2.51]], "-1, not settled": [["Se", 2.15, 1.31, -0.26], ["Se", -0.37, 0.72, -2.49], ["Se", 0.63, -2.52, 0.4], ["Se", -2.65, 0.5, 0.43], ["Ge", 1.67, -0.91, 2.04], ["Ge", -1.15, 1.52, 2.06], ["As", -0.34, 3.29, 0.47], ["As", -0.21, -0.22, 3.6], ["Se", -1.92, -2.56, -2.37], ["Ge", 3.45, 1.26, 1.79], ["Ge", -0.88, -3.53, 1.99], ["Ge", -1.07, -1.02, -3.95], ["Ge", -3.66, -1.06, 1.95], ["As", -1.97, -1.94, 3.5], ["Ge", 1.34, 1.6, -3.97], ["Se", 3.13, -2.54, -2.3]], "-2, not settled": [["Se", 2.32, 0.76, -0.33], ["Ge", -0.66, 0.93, 2.25], ["Se", -0.23, 0.32, -2.56], ["Se", -2.56, 0.13, 0.56], ["Se", 0.69, -2.58, 0.36], ["As", -0.15, 2.91, 0.02], ["Ge", 1.72, -1.37, 2.28], ["Ge", 3.42, 0.63, 1.84], ["As", -0.17, -0.9, 3.89], ["Se", -1.71, -2.94, -2.39], ["Ge", 1.57, 3.58, 1.64], ["Ge", -3.5, -1.52, 1.97], ["Ge", -0.74, -3.93, 1.77], ["Ge", -0.87, -1.46, -4.04], ["Ge", 1.57, 1.15, -3.97], ["Se", 2.17, 2.02, 3.36]], "-3, not settled": [["Se", 2.22, 0.89, -0.43], ["Ge", -0.71, 1.01, 2.22], ["Se", -0.24, 0.32, -2.58], ["Se", -2.56, 0.17, 0.55], ["Se", 0.7, -2.56, 0.29], ["As", -0.15, 2.94, -0.04], ["Ge", 1.69, -1.19, 2.13], ["As", -0.17, -0.84, 3.84], ["Ge", 3.65, 0.69, 1.68], ["Se", -1.69, -2.93, -2.43], ["Ge", 1.61, 3.6, 1.57], ["Ge", -3.51, -1.46, 2.01], ["Ge", -0.72, -3.88, 1.73], ["Ge", -0.89, -1.43, -4.09], ["Ge", 1.55, 1.16, -3.99], ["Se", 2.33, 2.06, 3.24]]}}}, "notes": {"on all the methods": ["Charges from +6 to −4 were calculated, in a supercell of 48 atoms whose images lie 10.2 Å apart. There, at one mean-value k-point, away from Γ, VASP relaxed 91 defect structures with PBEsol, and then, with r²SCAN+rVV10, the best at each charge that the defect held. A relaxation stops, often at its first step in the second functional, once it is predicted to gain under 4 meV more in the first or 8 meV in the second (16 after its first step), and that gain is counted. One that runs out of steps may have up to 50 meV left. The size correction (after Kumagai and Oba) uses a static permittivity of 7.4 to 12.9 by axis.", "Only its likeliest places were calculated, so a lower one may have been missed.", "A guest that takes a host atom's site, and leaves that atom between the others, can count as this defect too, but the search often misses such forms. The values aren't compared with those of the two as separate defects, which may cost less.", "Only the nearest neighbours are listed, so longer bonds may be left out.", "Every value leaves out spin–orbit coupling, which in r²SCAN+rVV10 narrows the host's gap by 0.02 eV (1%).", "The host was relaxed with its symmetry kept. On a coarser k-mesh that both codes took, VASP's gap with the supercell's PAW files differs from our DFT code's in HSE06 by −0.019 eV (−0.8%), and in DD-RSH-CAM by −0.036 eV (−1.5%).", "DD-RSH-CAM's share of exact exchange comes from the electronic permittivity in r²SCAN, and wasn't made self-consistent. Fitted to the screening in the random-phase approximation on r²SCAN's bands, its inverse range is 1.19 Å⁻¹.", "The search can miss a lower structure. In the quickest 59 settled defects of a random sample, twelve further random starting structures at each charge that they held lowered the least energy at some Fermi level by over 0.1 eV in 8, in r²SCAN's first supercell, and by up to 1.3 eV (26% of that gap). This record's search had no such random structures.", "To scale any error here, 0.1 eV is 4.4% of this crystal's gap in HSE06. The tests and other runs of ours that the methods' notes cite mostly used earlier builds of the programs."], "on r²SCAN+rVV10": ["At a charge of +4 and +3, HSE06's search found another spin lower, by up to 2.16 eV. That may not have been run or counted in r²SCAN, so its energy there may be too high, and a level wrong or missing.", "The band edges are HSE06's, by our DFT code, 2.3 eV apart, with the top placed by VASP. Aligned by the mean electrostatic potential, HSE06's valence-band top lies 0.23 eV below r²SCAN+rVV10's, and its conduction-band bottom 0.24 eV above r²SCAN+rVV10's, whose gap is 1.80 eV with the supercell's settings. Unless it is said below, a deep level stays put while those edges move, so its depth changes by that edge's shift.", "The defect's levels aren't settled, since at a charge of +6 and +3 a rearrangement reached the far half of the cell. Started from the same rearrangement, the perfect supercell gains nothing that matters in PBEsol, so the rearrangement is the defect's own, and reaches too far for this cell.", "The study goes on without counting those runs of the defect, so none of the numbers below is settled. As the Fermi level rises through the gap, the defect's charge goes from +2 to +1, then 0, then −1, then −2, then −3. (+2/+1) lies 0.75 eV above the valence-band top and 1.52 eV below the conduction-band bottom. (+1/0) lies 1.85 eV above the valence-band top and 0.42 eV below the conduction-band bottom. (0/−1) lies 1.99 eV above the valence-band top and 0.28 eV below the conduction-band bottom. (−1/−2) lies 2.00 eV above the valence-band top and 0.27 eV below the conduction-band bottom. (−2/−3) lies 2.20 eV above the valence-band top and 0.07 eV below the conduction-band bottom.", "At a charge of +2, with four unpaired electrons and 93% of the atoms' spin on one Cr, it has 4 Se at 2.58 to 2.69 Å, 1 As at 2.88 Å and 2 Ge at 2.92 Å. At a charge of +1, with five unpaired electrons and 92% of the atoms' spin on one Cr, it has 4 Se at 2.54 to 2.71 Å and 2 Ge at 2.89 to 3.03 Å. At a charge of 0, with four unpaired electrons and 89% of the atoms' spin on one Cr, it has 4 Se at 2.53 to 3.04 Å, 2 Ge at 2.54 to 3.08 Å and 1 As at 2.86 Å. At a charge of −1, with five unpaired electrons and 89% of the atoms' spin on one Cr, it has 4 Se at 2.53 to 2.74 Å and 2 Ge at 2.79 Å, and one Se atom has moved 1.0 Å off its site. At a charge of −2, with four unpaired electrons and 90% of the atoms' spin on one Cr, it has 4 Se at 2.47 to 2.70 Å, 1 Ge at 2.52 Å and 1 As at 2.92 Å, and one Se atom has moved 0.9 Å off its site.", "Formation energy, not settled: 2.17 eV with the Fermi level in mid-gap (0.29 eV at the valence-band top and 2.26 eV at the conduction-band bottom), under the conditions of growth that favour the defect most, with a chemical potential, counted from the element at 0 K, of −1.36 eV for Cr, in equilibrium with solid GeAs from the Materials Project, solid GeAs₂ from the Materials Project and solid CrGeSe₃ (structure by analogy).", "At a charge of +2 the defect can capture an electron from the conduction-band bottom, which frees 1.52 eV. Its luminescence isn't settled, since its levels aren't, so these numbers are only for information. The atoms then move, by 5.0 amu^½ Å in mass-weighted distance, and give 0.23 eV to phonons, so the emission peaks at 1.29 eV. Of that relaxation, 0.03 eV is the correction for the cell's size, mostly for the ions' polarisation beyond it. The motion and its forces are only those within the cell. By the forces that set off that motion, the phonons' mean energy is 16 meV, and so the Huang–Rhys factor is 14. That makes the band 0.14 eV wide at half its height in the cold, and 0.26 eV at 300 K. The two states' parabolas cross 1.8 eV up, which is the classical barrier to capture without light. Any error in HSE06's gap passes into these energies.", "At a charge of +6, +4, +3, −2 and −4 at least one starting structure didn't settle, or moved atoms too far out for this cell, and is left out. Where Cr has a partly filled d or f shell, its levels are less sure, since r²SCAN misplaces such a shell. The spin isn't settled, since with three unpaired electrons the charge of −1 lies only about 0.07 eV higher than with five; and with two unpaired electrons the charge of −2 lies only about 0.12 eV higher than with four. At a charge of +3 a state with five unpaired electrons lay lowest in PBEsol, but had some of its charge in a band. So the one that was kept, with one unpaired electron, may be an excited state, and that charge more stable than it seems. That near the conduction-band bottom, and at so high a charge, (−1/−2) and (−2/−3) may not lie in the gap at all, given the error of the correction for the cell's size.", "These further numbers aren't settled. States at a charge of +6 and +3 aren't counted, since a rearrangement reached the far half of the cell. If they are counted, then by r²SCAN+rVV10's own states, at +6, +4, +3, +2, +1, 0, −1, −2, −3 and −4, (+3/+2) lies 0.01 eV above the valence-band top, and the uncounted state at a charge of +6 misses being stable by 1.26 eV. A carrier in a wide orbital is counted from its band edge there, and moves with it from r²SCAN to HSE06. The energy of so spread a hole depends on the cell. At its one k-point, the perfect crystal's highest filled level lies 0.07 eV below the valence-band top.", "The chemical potentials rest on energies at 0 K in r²SCAN+rVV10, by our DFT code, of the elements, the host and any competing phases, each relaxed within its symmetry and searched for lower magnetic states in small cells. Those phases were picked from lists of known and predicted crystals by earlier calculations and learned potentials' estimates, so one may have been missed. Unmeasured cells that seem to be only the host with a little of the guest weren't counted.", "The potentials depend on a compound of which our lists have no measured structure. If it isn't really so stable, the defect would usually cost less."], "on HSE06": ["The defect's levels aren't settled, since at a charge of +6 and +3 a rearrangement reached the far half of the cell. Started from the same rearrangement, the perfect supercell gains nothing that matters in PBEsol, so the rearrangement is the defect's own, and reaches too far for this cell. The study goes on without counting those runs of the defect, so none of the numbers below is settled.", "Our DFT code then relaxed the perfect cell and 19 of the defect's structures in HSE06, on the same lattice but without dispersion forces. The perfect cell's atoms moved by up to 0.03 Å, which gained 0.04 eV, and the defect's structures were given the same moves beforehand. The valence-band top and the gap of 2.29 eV are HSE06's by our DFT code for the crystal's own cell, whose atoms were relaxed likewise, but on a k-mesh and with its symmetry kept. That widened the gap by 0.02 eV.", "At each structure's end our DFT code searched for a lower electronic state, with the net spin free. The atoms were held in that search, so it can miss a state that is lower only once they have moved. At a charge of +4 the state that counts is that search's, with two unpaired electrons, and lies 2.16 eV below the state with no net spin from which the search began, which is part of its gain on relaxing. At a charge of +3 the state that counts is that search's, with three unpaired electrons, and lies 1.07 eV below the state with one unpaired electron from which the search began, which is part of its gain on relaxing.", "At a charge of 0 the defect was also relaxed from the structure and spin that it has in DD-RSH-CAM, which gave the state that counts, whose gain on relaxing is from there.", "As the Fermi level rises through the gap, the defect's charge goes from +2 to +1, then 0, then −2. (+2/+1) lies 0.67 eV above the valence-band top and 1.62 eV below the conduction-band bottom. (+1/0) lies 2.01 eV above the valence-band top and 0.28 eV below the conduction-band bottom. (0/−2) lies 2.15 eV above the valence-band top and 0.14 eV below the conduction-band bottom. It takes more than one electron at once, but there the charge −1 lies 0.04 eV higher, so near that a negative U isn't shown.", "Counting from the valence-band top, the study from r²SCAN+rVV10's energies, in HSE06's gap of 2.27 eV on r²SCAN's structure, has (+2/+1) at 0.75 eV; (+1/0) at 1.85 eV; (0/−1) at 1.99 eV; (−1/−2) at 2.00 eV; (−2/−3) at 2.20 eV.", "At a charge of +2, with four unpaired electrons and 93% of the atoms' spin on one Cr, it has 4 Se at 2.57 to 2.71 Å, 1 As at 2.90 Å and 2 Ge at 2.95 Å. At a charge of +1, with five unpaired electrons and 87% of the atoms' spin on one Cr, it has 4 Se at 2.54 to 2.81 Å. At a charge of 0, with four unpaired electrons and 82% of the atoms' spin on one Cr, it has 4 Se at 2.54 to 2.84 Å. At a charge of −2, with four unpaired electrons and 90% of the atoms' spin on one Cr, it has 4 Se at 2.49 to 2.72 Å, 1 Ge at 2.52 Å and 1 As at 2.96 Å, and one Se atom has moved 0.9 Å off its site.", "In HSE06 some of the charge is in a band at a charge of +6, so that state is left out.", "The defect's own relaxation in HSE06 gained 2.21 eV at +4, 1.08 eV at +3, 0.02 eV at +2, 0.16 eV at +1, 0.02 eV at 0, 0.05 eV at −1, 0.04 eV at −2 and 0.04 eV at −3.", "At a charge of +2 the defect can capture an electron from the conduction-band bottom, which frees 1.62 eV. Its luminescence isn't settled, since its levels aren't, so these numbers are only for information. The atoms then move, by 12.5 amu^½ Å in mass-weighted distance, and give 0.42 eV to phonons, so the emission peaks at 1.20 eV. Of that relaxation, 0.04 eV is the correction for the cell's size, mostly for the ions' polarisation beyond it. The motion and its forces are only those within the cell. By the forces that set off that motion, the phonons' mean energy is 13 meV, and so the Huang–Rhys factor is 32. That makes the band 0.17 eV wide at half its height in the cold, and 0.35 eV at 300 K. The two states' parabolas cross 0.87 eV up, which is the classical barrier to capture without light. Any error in HSE06's gap passes into these energies.", "At a charge of +6, +4, +3, −2 and −4 at least one starting structure didn't settle, or moved atoms too far out for this cell, and is left out. Where Cr has a partly filled d or f shell, its levels are less sure, since its starting structures and spins come from semilocal functionals, and a hybrid too can misplace such a shell. That near the conduction-band bottom, and at so high a charge, (0/−2) may not lie in the gap at all, given the error of the correction for the cell's size.", "These further numbers aren't settled. States at a charge of +4 and +3 aren't counted, since a carrier is held only weakly or loosely, and a distortion that wasn't calculated might trap it. States at a charge of +6 and +3 aren't counted, since a rearrangement reached the far half of the cell before the hybrid's own relaxation. A state at a charge of −4 isn't counted, since our DFT code's search led to an electronic state 1.93 eV lower, for which there is no sound result. If they are counted, then by HSE06's own states, at +6, +4, +3, +2, +1, 0, −1, −2, −3 and −4, (+3/+2) lies 0.01 eV above the valence-band top, the uncounted state at a charge of +6 misses being stable by 1.19 eV, the uncounted state at a charge of +3 misses being stable by 0.06 eV, the uncounted state at a charge of −4 misses being stable by 1.90 eV and the uncounted state at a charge of +4 misses being stable by 0.67 eV. The energy of so spread a hole depends on the cell. At its one k-point, the perfect crystal's highest filled level lies 0.12 eV below the valence-band top, and the hole gains up to 0.11 eV by exchange with itself."], "on DD-RSH-CAM": ["The defect's levels aren't settled, since at a charge of +6 and +3 a rearrangement reached the far half of the cell. Started from the same rearrangement, the perfect supercell gains nothing that matters in PBEsol, so the rearrangement is the defect's own, and reaches too far for this cell. The study goes on without counting those runs of the defect, so none of the numbers below is settled.", "Our DFT code then relaxed the perfect cell and 20 of the defect's structures in DD-RSH-CAM, on the same lattice but without dispersion forces. The perfect cell's atoms moved by up to 0.02 Å, which gained 0.03 eV, and the defect's structures were given the same moves beforehand. The valence-band top and the gap of 2.46 eV are DD-RSH-CAM's by our DFT code for the crystal's own cell, whose atoms were relaxed likewise, but on a k-mesh and with its symmetry kept. That widened the gap by 0.01 eV. DD-RSH-CAM's share of exact exchange falls from 100% at short range to 12% at long range, which is the inverse of the crystal's electronic permittivity, and is half way between at 0.4 Å.", "At each structure's end our DFT code searched for a lower electronic state, with the net spin free. The atoms were held in that search, so it can miss a state that is lower only once they have moved. At a charge of +4 the state that counts is that search's, with two unpaired electrons, and lies 3.82 eV below the state with no net spin from which the search began, which is part of its gain on relaxing. At a charge of +3 the state that counts is that search's, with three unpaired electrons, and lies 1.79 eV below the state with one unpaired electron from which the search began, which is part of its gain on relaxing.", "At a charge of +3 the defect was also relaxed from the structure and spin that it has in HSE06, which gave no clearly lower state that it holds tightly. At a charge of 0 the defect was also relaxed from the structure and spin that it has in HSE06, which gave no clearly lower state that it holds tightly.", "As the Fermi level rises through the gap, the defect's charge goes from +2 to +1, then 0, then −2. (+2/+1) lies 0.93 eV above the valence-band top and 1.53 eV below the conduction-band bottom. (+1/0) lies 2.11 eV above the valence-band top and 0.35 eV below the conduction-band bottom. (0/−2) lies 2.20 eV above the valence-band top and 0.26 eV below the conduction-band bottom. It takes more than one electron at once (negative U), and there the charge −1 lies 0.13 eV higher.", "Counting from the valence-band top, the study from r²SCAN+rVV10's energies, in HSE06's gap of 2.3 eV, has (+2/+1) at 0.75 eV; (+1/0) at 1.85 eV; (0/−1) at 1.99 eV; (−1/−2) at 2.00 eV; (−2/−3) at 2.20 eV. That puts (+2/+1) 1.52 eV, (+1/0) 0.42 eV, (0/−1) 0.28 eV, (−1/−2) 0.27 eV and (−2/−3) 0.07 eV below HSE06's conduction-band bottom.", "At a charge of +2, with four unpaired electrons and 95% of the atoms' spin on one Cr, it has 4 Se at 2.61 to 2.75 Å, 1 As at 2.95 Å and 2 Ge at 2.97 to 3.00 Å. At a charge of +1, with five unpaired electrons and 89% of the atoms' spin on one Cr, it has 4 Se at 2.56 to 2.80 Å. At a charge of 0, with four unpaired electrons and 83% of the atoms' spin on one Cr, it has 4 Se at 2.58 to 2.86 Å. At a charge of −2, with four unpaired electrons and 93% of the atoms' spin on one Cr, it has 4 Se at 2.51 to 2.73 Å, 1 Ge at 2.59 Å and 1 As at 2.99 Å, and one Se atom has moved 0.9 Å off its site.", "In DD-RSH-CAM some of the charge is in a band at a charge of +6, so that state is left out.", "The defect's own relaxation in DD-RSH-CAM gained 3.86 eV at +4, 1.81 eV at +3, 0.05 eV at +2, 0.18 eV at +1, 0.26 eV at 0, 0.09 eV at −1, 0.07 eV at −2 and 0.09 eV at −3.", "At a charge of +2 the defect can capture an electron from the conduction-band bottom, which frees 1.53 eV. Its luminescence isn't settled, since its levels aren't, so these numbers are only for information. The atoms then move, by 12.2 amu^½ Å in mass-weighted distance, and give 0.41 eV to phonons, so the emission peaks at 1.12 eV. Of that relaxation, 0.04 eV is the correction for the cell's size, mostly for the ions' polarisation beyond it. The motion and its forces are only those within the cell. By the forces that set off that motion, the phonons' mean energy is 14 meV, and so the Huang–Rhys factor is 30. That makes the band 0.18 eV wide at half its height in the cold, and 0.35 eV at 300 K. The two states' parabolas cross 0.77 eV up, which is the classical barrier to capture without light. Any error in DD-RSH-CAM's gap passes into these energies.", "At a charge of +6, +4, +3, −2 and −4 at least one starting structure didn't settle, or moved atoms too far out for this cell, and is left out. Where Cr has a partly filled d or f shell, its levels are less sure, since its starting structures and spins come from semilocal functionals, and a hybrid too can misplace such a shell. That near the conduction-band bottom, and at so high a charge, (0/−2) may not lie in the gap at all, given the error of the correction for the cell's size.", "These further numbers aren't settled. Another state at a charge of +3 isn't counted, since a carrier is held only weakly or loosely, and a distortion that wasn't calculated might trap it. A state at a charge of +6 isn't counted, since a rearrangement reached the far half of the cell before the hybrid's own relaxation. Another state at a charge of +3 isn't counted, since a rearrangement reached the far half of the cell before the hybrid's own relaxation, and some of the charge is in a band. A state at a charge of −4 isn't counted, since our DFT code's search led to an electronic state 2.94 eV lower, for which there is no sound result. If they are counted, then by DD-RSH-CAM's own states, at +6, +4, +3, +2, +1, 0, −1, −2, −3 and −4, (+3/+2) lies 0.07 eV above the valence-band top, the uncounted state at a charge of +6 misses being stable by 1.30 eV, the uncounted state at a charge of +3 misses being stable by 0.04 eV and the uncounted state at a charge of −4 misses being stable by 2.79 eV. The energy of so spread a hole depends on the cell. At its one k-point, the perfect crystal's highest filled level lies 0.14 eV below the valence-band top, and the hole gains up to 0.20 eV by exchange with itself."]}, "run_times": ["HSE06 single point, with a search for lower states, in our DFT code (48 atoms): 11 s on one H200.", "HSE06 relaxation, with a search for lower states, in our DFT code (48 atoms): 13 s on one H200.", "HSE06 band edges of the host in our DFT code, 2 runs (24 atoms): 52 to 69 s each on 16 vCPUs (AMD EPYC, Intel Xeon).", "HSE06 relaxation of the host's own cell in our DFT code (24 atoms): 262 s on 8 vCPUs (Intel Xeon).", "HSE06 relaxation, with a search for lower states, in our DFT code, 20 runs (48 to 49 atoms): 396 to 10,242 s each on 8 vCPUs (AMD EPYC, Intel Xeon).", "DD-RSH-CAM single point, with a search for lower states, in our DFT code (48 atoms): 19 s on one H200.", "DD-RSH-CAM relaxation, with a search for lower states, in our DFT code (48 atoms): 14 s on one H200.", "DD-RSH-CAM band edges of the host in our DFT code, 2 runs (24 atoms): 81 to 122 s each on 16 vCPUs (AMD EPYC, Intel Xeon).", "DD-RSH-CAM relaxation of the host's own cell in our DFT code (24 atoms): 362 s on 8 vCPUs (Intel Xeon).", "DD-RSH-CAM relaxation, with a search for lower states, in our DFT code, 21 runs (48 to 49 atoms): 1,887 to 8,558 s each on 8 vCPUs (AMD EPYC, Intel Xeon).", "HSE06 single point, with a search for lower states, in our DFT code (49 atoms): 359 s on 8 vCPUs (AMD EPYC).", "DD-RSH-CAM single point, with a search for lower states, in our DFT code (49 atoms): 861 s on 8 vCPUs (Intel Xeon)."]}